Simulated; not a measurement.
{"material": "amorphous Cu₇₁Zr₂₉", "nominal_atomic_percent": {"Cu": 71.0, "Zr": 29.0}, "how_its_cells_were_made": "The learned potential PET-MAD-S 1.6 cooled 6 melts of about 100 atoms (starting temperature 1700 to 2000 K) at 13 to 16 K/ps, with its pressure corrected to DFT's, to 45% of their starting temperature, and then to 300 K in a few ps. VASP, in r²SCAN at one k-point, without spin, then relaxed each glass's atoms and volume at 0 K. So fast a quench leaves more disorder than a real glass has, and the composition may really crystallise or unmix.", "cell": "Number 1 of 6. One cell's values scatter about the glass's.", "atoms_in_the_cell": {"Cu": 70, "Zr": 29}, "structure": {"method": "A learned potential's quench, relaxed in r²SCAN by VASP.", "cubic_cell_side_angstrom": 11.383, "positions_angstrom": {"Cu": [[8.99, 4.52, 4.79], [5.26, 3.72, 0.0], [6.12, 0.49, 1.07], [10.9, 6.31, 9.44], [7.34, 7.6, 4.61], [0.55, 10.08, 10.92], [6.12, 1.76, 8.42], [2.76, 3.52, 0.64], [5.65, 8.2, 0.23], [10.77, 2.96, 1.11], [9.79, 1.59, 10.44], [6.39, 11.15, 9.98], [8.17, 2.32, 3.9], [2.52, 10.81, 9.8], [8.62, 5.58, 9.88], [6.24, 10.48, 7.49], [2.2, 6.17, 1.23], [1.09, 4.37, 2.29], [11.1, 0.38, 1.03], [10.87, 2.25, 8.14], [0.38, 6.89, 7.0], [3.38, 3.79, 9.6], [7.02, 2.01, 10.66], [4.36, 4.42, 2.21], [7.68, 9.26, 9.16], [8.53, 3.66, 0.01], [10.59, 2.97, 3.61], [2.09, 1.57, 8.28], [1.23, 4.99, 10.83], [2.96, 7.75, 6.42], [9.45, 10.53, 10.63], [0.22, 7.76, 11.32], [8.9, 7.87, 10.88], [2.33, 5.35, 6.17], [9.5, 7.15, 5.84], [8.47, 9.38, 6.71], [4.95, 3.28, 4.32], [3.44, 11.11, 2.89], [3.36, 1.35, 4.86], [7.58, 7.89, 2.08], [4.97, 5.4, 5.84], [6.6, 9.84, 5.04], [6.58, 7.12, 9.69], [4.51, 10.41, 0.21], [2.39, 0.2, 0.72], [7.43, 9.83, 0.43], [8.78, 4.16, 2.36], [9.58, 2.17, 6.0], [2.66, 8.86, 3.67], [7.81, 10.56, 2.85], [4.09, 0.22, 8.0], [5.49, 1.01, 6.23], [4.9, 7.67, 4.58], [6.56, 2.99, 1.88], [7.45, 5.75, 6.25], [4.78, 6.83, 2.04], [7.94, 0.34, 5.6], [9.07, 9.18, 4.33], [0.98, 10.26, 2.52], [0.55, 7.38, 2.56], [10.5, 3.92, 10.02], [9.37, 6.7, 3.31], [8.42, 7.14, 8.1], [4.15, 1.93, 1.84], [3.9, 5.92, 8.05], [8.45, 3.04, 8.84], [2.58, 3.65, 4.25], [10.62, 11.15, 6.56], [1.45, 11.13, 4.78], [11.31, 0.05, 9.0]], "Zr": [[0.24, 8.63, 4.93], [1.04, 2.06, 10.59], [4.06, 10.15, 5.53], [5.92, 0.92, 3.69], [5.94, 7.72, 7.05], [5.43, 9.38, 2.6], [6.22, 4.54, 8.95], [1.71, 10.26, 7.35], [0.88, 2.32, 5.86], [1.24, 4.4, 8.27], [10.46, 8.84, 8.61], [6.99, 5.77, 0.64], [1.91, 7.65, 9.11], [6.63, 5.25, 3.63], [10.18, 0.24, 3.97], [3.92, 3.16, 6.92], [8.64, 1.24, 1.4], [4.25, 1.45, 10.43], [1.45, 1.71, 2.71], [2.92, 6.22, 3.77], [7.06, 3.16, 6.27], [4.06, 6.1, 10.77], [10.35, 5.71, 0.9], [2.59, 8.75, 0.87], [0.1, 5.38, 4.55], [4.55, 9.11, 9.28], [8.61, 0.41, 8.28], [9.98, 9.17, 1.72], [9.8, 4.85, 7.33]]}}, "density": {"method": "The volume that VASP's r²SCAN gave after the learned potential's quench.", "known_error": "Against 31 measured amorphous metals it was 3% high on average, and its root-mean-square error in a change was 9%.", "g_per_cm3": 7.99}, "resistivity": {"method": "Calculated by the Kubo–Greenwood formula, in r²SCAN without spin, by our plane-wave PAW DFT code, at 500 eV on a shifted 3×3×3 mesh. The formula's delta function is broadened to a half-width of 0.1 eV at 1/e of its height. The conductivity is averaged over the axes. The structure is VASP's relaxed one, with no thermal motion, so the temperature enters only by the Fermi function. Spin–orbit coupling, localisation beyond the cell, and a real sample's impurities, voids and surfaces are left out.", "known_error": "It narrowly missed our bar on 93 measured amorphous metals with under 40% of Mn, Fe and Co. It was about 10% low on average, and the root-mean-square error of the logarithm was 26% (32% among films), against 53% for one constant. By a split made afterwards, the 71 that are based on transition metals give 21% against 28%, with 83% of clearly different pairs in the right order, where our bar is 85%. All ten that measure over 300 µΩ cm came out at 0.4 to 0.7 of that. Only one of the 93 held nitrogen, and none was a boride or phosphide of an early transition metal.", "at_300_k_microohm_cm": 163.0, "at_other_broadenings_microohm_cm": {"0.05 eV": 159.0, "0.2 eV": 164.0, "0.4 eV": 157.0}, "notes_on_the_results": {"cautions": ["Among the checked alloys that were calculated at 100 to 200 µΩ cm, one constant did as well as this method (22%), so a small difference from another such alloy may not be real."]}}, "density_of_states": {"method": "Our sums over the same levels, in r²SCAN without spin, by our plane-wave PAW DFT code, each broadened by exp(−x²/s²) with s = 0.15 eV, and counting both spins.", "known_error": "It wasn't checked against measurements. A measured Sommerfeld coefficient is larger than the bare one, by the electrons' coupling to vibrations and spins.", "at_the_fermi_level_per_ev_and_atom": 0.62}, "run_times": ["r²SCAN ground state and Kubo–Greenwood sums in our DFT code (99 atoms): 281 s on 16 vCPUs (AMD EPYC)."]}